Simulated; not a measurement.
{"formula": "Rb2MgZnF6", "space_group": "Fm-3m", "property": "band gap", "method": {"name": "HSE06, without phonons or spin–orbit coupling, but for the values that name the coupling", "program": "dft"}, "structure": {"cell": {"a": 8.166}, "sites": [["Rb", "8c", 0.25, 0.25, 0.25], ["Mg", "4a", 0, 0, 0], ["Zn", "4b", 0.5, 0.5, 0.5], ["F", "24e", 0.2475, 0, 0]], "relaxed_in": "r²SCAN", "starting_structure": "a calculated one from the Alexandria database"}, "values": {"band_gap_eV": 8.25, "gap_type": "direct", "valence_top_at": "Γ", "conduction_bottom_at": "Γ", "least_direct_gap_eV": 8.25, "band_gap_with_spin_orbit_eV": 8.24}, "ground_state": {"method": "r²SCAN", "program": "dft", "energy_above_hull_meV_per_atom": 1, "band_gap_eV": 6.59, "magnetic_order": "none"}, "notes_on_the_results": {"notes": ["The gap with spin–orbit coupling is HSE06's, less the 0.01 eV that the coupling takes from the gap in r²SCAN on this structure."], "on_the_method": {"known_error": "In our tests on 19 halides to which it gave over 6 eV, HSE06 was 2 eV narrower than the measured gap on average."}}, "run_times": {"this_property": ["HSE06 single point (10 atoms, 4×4×4 k-mesh): 12 s on 16 vCPUs (Intel Xeon).", "r²SCAN+SOC single point with band energies (10 atoms, 4×4×4 k-mesh, with a search for the band edges over many further k-points): 6 s on 16 vCPUs (Intel Xeon).", "Together these used 4.8 vCPU-minutes.", "Of these, the runs added for a study of the band edges with spin–orbit coupling (methods run: r²SCAN+SOC) used 96 vCPU-seconds.", "A calculation may also rest on runs that weren't added for it."]}}